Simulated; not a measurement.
{"formula": "BaSrNi2O6", "space_group": "P-6m2", "property": "spin–orbit splittings at the band edges", "method": {"name": "r²SCAN with spin–orbit coupling", "program": "dft", "known_error": "In our tests on 11 semiconductors with no atom heavier than tellurium, r²SCAN's split-off energies were typically 5% under the measured ones (in Carrier and Wei, arXiv:cond-mat/0403409), while its gaps are usually too narrow, and its spin splittings have had only one test against measurement (Sakano et al., arXiv:1205.3005)."}, "notes": ["The bands, and so the gap, were made self-consistent with spin–orbit coupling, with no atom moved.", "Coordinates of k are in the reciprocal axes of the conventional cell.", "The remaining notes are on the crystal's structure and ground state.", "In a compound of low-spin Fe, Co or Ni without moments, the gap in r²SCAN+U can be too wide as well as too narrow."], "values": {"r²SCAN_gap_without_the_coupling_eV": 1.66, "r²SCAN_gap_with_the_coupling_eV": 1.63, "valence_top_at": "Γ", "conduction_bottom_at": "near k = (0.5, 0, 0.38)", "valence_spin_splitting_meV": 0, "valence_spin_splitting_coefficient_α_eV_Å": "under 0.05", "conduction_spin_splitting_meV": 2}, "structure": {"cell": {"a": 5.527, "c": 4.759}, "sites": [["Ba", "1a", 0, 0, 0], ["Sr", "1d", "1/3", "2/3", 0.5], ["Ni", "2i", "2/3", "1/3", 0.2498], ["O", "3j", 0.5162, 0.4838, 0], ["O", "3k", 0.8164, 0.1836, 0.5]], "relaxed_in": "r²SCAN+U (U = 2.4 eV on Ni)", "starting_structure": "a calculated one, made by putting other elements into a structure from the Materials Project or the Crystallography Open Database and relaxing it with the learned potential PET-OMat"}, "ground_state": {"method": "r²SCAN+U", "program": "dft", "energy_above_hull_meV_per_atom": 21, "magnetic_order": "none"}, "notes_on_the_results": {"notes": ["Without the coupling, neither edge is a threefold level that lies clear of the other bands, so no split-off energy is given.", "Spins at the valence edge: the band's two branches lie within 1 meV of each other. Near Γ they have no splitting that is linear in k, or one with a coefficient under 0.05 eV Å. The fit gives about 0.015, which is too small to be resolved here.", "Spins at the conduction edge: the band's two branches lie 2.1 meV apart. The edge lies 0.165 Å⁻¹ from L, where time reversal makes them meet, and 70 meV lower than the band there. That is more than the splitting, so the edge has been moved by something else, and no linear coefficient describes it. Close to L the band's branches part by 2αk, with α of 0.06 eV Å along [0 0 1], under 0.05 along [0 1 0], and next to nothing at right angles to both, which doesn't count as the edge's."]}, "run_times": {"this_property": ["r²SCAN single point, 2 runs (10 atoms): 6 s (80 k-points) and 11 s (392 k-points) on 4 vCPUs (AMD EPYC).", "r²SCAN single point with band energies, 2 runs (10 atoms, 80 k-points): 9 s (bands at 22 k-points) and 17 s (bands at 70 k-points) on 4 vCPUs (AMD EPYC).", "r²SCAN+SOC single point with band energies (10 atoms, 80 k-points, with a search for the band edges over many further k-points): 17 s on 16 vCPUs (AMD EPYC).", "Together these used 7.4 vCPU-minutes."]}}